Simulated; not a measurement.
{"formula": "PbSe", "space_group": "I4/mmm", "property": "relaxed structure and formation energy", "method": {"name": "r²SCAN+rVV10", "program": "dft", "known_error": "On layered crystals in our tests, it missed measured formation enthalpies by 0.08 eV per atom and volumes by 1.9% on average. Its competing phases and elements may have used any of our builds. Put on one zero, their energies agreed within 0.13 meV per atom in nine of ten, but about one magnetic run in fifty ended in another state."}, "notes": ["A learned potential took the relaxation's first steps, and DFT finished it. No distortion of lower symmetry was looked for, except any that an order of spins or orbitals brings, so the crystal may be unstable against one.", "The values with spin–orbit coupling rest on a further run, with no atom moved. All the others leave it out. In our tests on four compounds of Pb, formation energies lay 0.12 eV per atom below measured enthalpies on average without the coupling, and 0.03 below with it.", "The hull is built from a list of measured and predicted phases of these elements, in the same method. Most of those were relaxed by a learned potential and then loosely by DFT, which in a few left the potential's cell as it was.", "Without spin–orbit coupling, which lowers free atoms of Tl, Pb, Bi and Po, the cohesive energy is too high.", "The formation energy is relative to fcc Pb and trigonal Se.", "With spin–orbit coupling a gap in r²SCAN+rVV10 is usually too narrow, so it needn't be nearer the real one than the gap without."], "caution": "Some of these results are doubtful; see the notes after them.", "values": {"formation_energy_eV_per_atom": -0.576, "energy_above_hull_meV_per_atom": 93, "cohesive_energy_eV_per_atom": 3.48, "band_gap_eV": 0.71, "gap_is_direct": false, "least_direct_gap_eV": 1.4, "density_g_per_cm3": 7.69, "volume_Å3_per_atom": 30.9, "magnetic_order": "none", "formation_energy_with_spin_orbit_eV_per_atom": -0.483, "band_gap_with_spin_orbit_eV": 0.57, "least_direct_gap_with_spin_orbit_eV": 0.88, "dimensions_of_bonding": 2, "is_polar": false, "nearest_neighbours_Å": {"Pb–Se": 2.79}, "neighbours": {"Pb": "5 Se (1 at 2.79 and 4 at 3.08 Å) [PbSe₅ square pyramid]", "Se": "5 Pb (1 at 2.79 and 4 at 3.08 Å)"}, "shortest_distances_of_other_pairs_Å": {"Pb–Pb": 3.68}, "lowest_mixture_of_other_formulas": [{"formula": "PbSe2", "space_group": "I4/mcm", "share_of_atoms": 0.75, "formation_energy_eV_per_atom": -0.416, "structure_is_from": "the Materials Project"}, {"formula": "Pb", "share_of_atoms": 0.25}], "energy_above_that_mixture_meV_per_atom": -264}, "measured": ["Measured on PbSe (rocksalt, Fm-3m): band gap 0.26 eV (direct).", "Measured on PbSe (phase not stated): band gap 0.27 eV (300 K, at L point).", "Measured on PbSe (phase not stated): band gap 0.26 eV (300 K, thermal band gap).", "Measured on PbSe (Fm-3m): cohesive energy 523 kJ/mol (heats of formation).", "Measured on PbSe (Fm-3m): cohesive energy 523 kJ/mol, or 2.71 eV per atom (heats of formation).", "Measured on PbSe (Fm-3m): density 8.1 g/cm³ (300 K).", "Measured on PbSe (clausthalite, cubic, Fm-3m): density 8.1 g/cm³ (single crystal).", "Measured on PbSe (cubic, Fm-3m): density 8.15 g/cm³.", "Measured on PbSe (Fm-3m): formation enthalpy -98.5 kJ/mol, or -0.51044 eV/atom (298.15 K).", "Measured on PbSe (Fm-3m): formation enthalpy -0.5332 eV/atom (298 K).", "Measured on PbSe (Fm-3m): formation enthalpy -102.93 kJ/mol.", "Measured on PbSe (rocksalt, Fm-3m): smallest direct gap 0.29 eV (300 K).", "Measured on PbSe (Fm-3m): volume 28.45 Å³/atom (120 K, diffraction).", "Measured on PbSe (Fm-3m): volume 28.71 Å³/atom (diffraction).", "Measured on PbSe (Fm-3m): volume 28.67 Å³/atom (298 K, diffraction)."], "structure": {"cell": {"a": 4.348, "c": 13.076}, "sites": [["Pb", "4e", 0, 0, 0.1408], ["Se", "4e", 0, 0, 0.354]], "relaxed_in": "r²SCAN+rVV10", "before_relaxation": {"source": "a calculated one from the Alexandria database", "space_group": "I4/mmm", "cell": {"a": 4.4, "c": 13.623}, "sites": [["Pb", "4e", 0, 0, 0.1464], ["Se", "4e", 0, 0, 0.3533]]}}, "notes_on_the_results": {"notes": ["In a separate calculation of its elastic constants at 0 K, a strain lowered the structure's energy, so it came out mechanically unstable. These values are for it undistorted.", "Through its 5 Se, Pb shares edges with 8 Pb, and corners with 4 Pb (Pb–Se–Pb 177°).", "The strongest bonds, judged by their lengths, form layers, and the shortest contact between those is Pb–Pb at 3.68 Å.", "The crystal lies 93 meV per atom above another structure of this formula, a measured one (COD 9011360) in space group Fm-3m. That structure has a formation energy of −0.669 eV per atom and 28.9 Å³ per atom, and is listed with 2 atoms in its primitive cell. On its own mesh of k-points, that structure's gap is 0.9 eV in r²SCAN+rVV10 (a full calculation, which looks between those k-points, may find it up to 1 eV narrower, or closed).", "No moments survive from a start with parallel spins.", "The band gap is indirect, from a point near k = (0.42, 0, 0.95) to the zone-boundary point k = (0, 0, 1). The least direct gap lies at a point near k = (0.35, 0, 1). Here k is in the reciprocal axes of the conventional cell.", "Spin–orbit coupling narrows the gap in r²SCAN+rVV10 little, if at all. In our tests on such compounds of Pb, Bi or Po, that gap was typically 20 to 30% narrower than HSE06's, which may itself be too wide."]}, "run_times": {"relaxation_and_ground_state": ["The learned potential PET-MAD, first guess at the structure, which DFT may not use (4 atoms): 17 s on 4 vCPUs (AMD EPYC).", "r²SCAN+rVV10 single point, 2 runs (4 atoms): 6 s (100 k-points) and 8 s (64 k-points, spin-polarised) on 4 vCPUs (AMD EPYC).", "r²SCAN+rVV10 relaxation, 2 runs (4 atoms): 12 s (147 k-points, 7 steps) and 16 s (288 k-points, 5 steps) on 4 vCPUs (AMD EPYC).", "r²SCAN+rVV10 single point with band energies, 3 runs (4 atoms, 200 k-points): from 8 s (bands at 33 k-points) to 10 s (bands at 99 k-points) on 4 vCPUs (AMD EPYC), summing to 27 s.", "r²SCAN+rVV10+SOC single point with band energies (4 atoms, 100 k-points, bands at 11 k-points): 9 s on 4 vCPUs (AMD EPYC).", "r²SCAN+rVV10+SOC single point with band energies (4 atoms, 100 k-points, with a search for the band edges over many further k-points): 6 s on 16 vCPUs (AMD EPYC).", "Together these used 7.9 vCPU-minutes."]}}